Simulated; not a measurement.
{"formula": "TlNi2Se2", "space_group": "I4/mmm", "property": "orbital make-up of the electronic states", "method": {"name": "r²SCAN, with Löwdin's projections of the states", "program": "our DFT code", "known_error": "In our tests on 61 crystals, our DFT code and VASP agreed within 0.05 eV on a centre and 1 point on a share nine times in ten, but another choice of orbitals often changes a share by 10 to 60% of itself, and typically moves a centre by 0.1 eV, or by 0.3 for an early metal's d and 0.7 for a metal's p."}, "notes": ["Our DFT code projects the states on free atoms' orbitals, made orthogonal by Löwdin's method, and our own script averages over energy, so counts and shares are approximate.", "A shell's centre is the mean energy of the middle 80% of its filled states, over all its element's atoms, and its marks are the means around their 10% and 90% points. Its count includes its share of the bonds, so a formally empty shell has one too.", "Energies are from the Fermi level, and states are counted down to −12 eV, or −17 for Tl 6s, Tl 6p and Se 4p. A shell may have gaps between its marks, so its centre is a mean and needn't be a level. Weight in a distant band can pull a mark far out, and the centre too.", "Densities of states are of both spins, and are converged to about 5%, except beside narrow peaks and in dips. Those at the Fermi level are averaged over about 0.1 eV, so beside a steep edge they take in its tail.", "The rest of the states lies in shells that aren't named, such as most elements' outer s, or in no orbital, as between the atoms. Most metals' empty p shells aren't projected on, so their neighbours' counts and shares take in part of that weight.", "These states are calculated without spin–orbit coupling, which would split Se 4p and Tl 6p.", "The remaining notes are on the crystal's structure and ground state.", "r²SCAN can give a metal moments that are too large, or that the real one lacks, and can choose the wrong order."], "caution": "The crystal's structure or ground state is in some doubt; see the notes after the results.", "values": {"filled_shells": {"Tl 6s": {"electrons_per_atom": 1.8, "centre_eV": -5.61, "lower_mark_eV": -7.5, "upper_mark_eV": -3.4}, "Tl 6p": {"electrons_per_atom": 1.0, "centre_eV": null, "lower_mark_eV": null, "upper_mark_eV": -0.6}, "Ni 3d": {"electrons_per_atom": 8.8, "centre_eV": -2.17, "lower_mark_eV": -4.3, "upper_mark_eV": -0.8}, "Se 4p": {"electrons_per_atom": 4.6, "centre_eV": -4.18, "lower_mark_eV": -6.4, "upper_mark_eV": -0.9}}, "states_at_the_fermi_level_per_eV_per_atom": 0.51, "mean_states_per_eV_per_atom_in_ranges_from_the_fermi_level": {"−1.5 to 0 eV": 1.0, "−0.3 to 0 eV": 0.65, "0 to 0.3 eV": 0.66, "0 to 1.5 eV": 0.43}, "shares_at_the_fermi_level_percent": {"Ni 3d": 53, "Se 4p": 37, "Tl 6p": 4, "Tl 6s": 2, "the rest": 5}, "states_at_the_fermi_level_per_eV_per_atom_of_its_element": {"Tl 6s": 0.052, "Tl 6p": 0.1, "Ni 3d": 0.66, "Se 4p": 0.46}}, "structure": {"cell": {"a": 3.721, "c": 14.603}, "sites": [["Tl", "2a", 0, 0, 0], ["Ni", "4d", 0, 0.5, 0.25], ["Se", "4e", 0, 0, 0.3517]], "relaxed_in": "r²SCAN", "starting_structure": "a measured one from the Crystallography Open Database"}, "ground_state": {"method": "r²SCAN", "program": "our DFT code", "energy_above_hull_meV_per_atom": 39, "magnetic_order": "antiferromagnetic"}, "notes_on_the_results": {"notes": ["Part of Tl 6p lies far down, among the s bands, which pull its lower mark down to −14.3 eV, and can pull its centre too, which comes out at −5.44 eV, so neither is given as a value.", "Within 1.5 eV of the Fermi level the density of states, per eV and atom and averaged over about 0.1 eV, is highest (1.43) at −1.45 eV. It stays above half of that from −2.78 to −0.48 eV, which reaches beyond those 1.5 eV. Within 1.5 eV of the Fermi level it is lowest (0.069) at +1.20 eV.", "The remaining notes are on the crystal's structure and ground state.", "Its cell's c ends 9% longer than in the measured structure from which it began, which is beyond the usual error."]}, "run_times": {"this_property": ["Our DFT code, r²SCAN single point with density of states (10 atoms, 300 k-points, 1,620-point k-mesh for the density of states, spin-polarised): 26 s on 16 vCPUs (AMD EPYC)."]}}